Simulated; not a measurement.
{"material": "amorphous Si₅₆B₂₂P₂₂ oxide", "family": "silicate glasses and oxynitrides", "design": {"base": "Si", "second": "B", "second_percent": 22, "third": "P", "third_percent": 22, "fourth": null, "fourth_percent": 0, "nitrogen": 0}, "nominal_atomic_percent": {"B": 7.33, "O": 66.67, "P": 7.33, "Si": 18.67}, "method": "One cell of this glass, which learned potentials quenched from the melt and DFT then relaxed. One cell's values scatter about the glass's. Springs kept the hot anions from pairing. So fast a quench leaves more disorder than a real glass has, and the composition may really crystallise or unmix. VASP then calculated the cells in r²SCAN+rVV10 at one k-point, without spin. A cell counts as relaxed if no force is over 0.15 eV/Å. A learned potential proposes how the ions follow a strain or a field, and directions in which it slides are pinned. That can leave one cell's modulus a fifth too high. The moduli are Voigt's averages, an upper bound. Neighbours are counted within 1.32 times the cation's usual distance to its three nearest anions, and their means are over the cations. The mean bond length averages each kind of bond's median. The formation energy is from the elements' crystals and molecules, whose runs had their own cutoff and k-meshes, with no correction. The electrons' responses are plain r²SCAN's. The spectrum is of independent electrons on a finer mesh, with the empty bands raised by HSE06's shift. Tauc's line is fitted where α is 30,000 to 200,000 per cm, and no gap is given where it ends well below the cells' lowest transitions. The index is at 633 nm, from ε∞ in a finite field, with that spectrum's dispersion.", "check_against_measurements": {"summary": "Against measurements on dense films and bulk glasses of oxides and oxynitrides, this method's mean error, and its root-mean-square error in a change, were: density 1% low and 5% (45 cases); Young's modulus 18% low and 21% (29 cases); index 1% high and 3% (34 cases); dielectric constant κ 3% low and 37% (76 cases); Tauc gap 13% low and 23% (31 cases, and 1 with no value). Over amorphous materials of all sorts, they were 1% high and 2% for 50 bond lengths, and 1% high and 13% for 53 coordination numbers. No formation energy or thermal conductivity was compared.", "properties": {"density": {"bar": "met", "least_change_taken_as_resolved": "12%"}, "Young's modulus": {"bar": "missed, with an error in a change of 21% (23% among films), against a bar of 11% and 64% for predicting no change", "least_change_taken_as_resolved": "26%"}, "refractive index": {"bar": "missed, with an error in a change of 4.1% among films, against a bar of 3.5% and 19% for predicting no change", "least_change_taken_as_resolved": "7%"}, "dielectric constant κ": {"bar": "missed, with an error in a change of 37% (45% among films), against a bar of 15% and 90% for predicting no change", "least_change_taken_as_resolved": "57%"}, "Tauc gap": {"bar": "missed, with an error in a change of 23%, against a bar of 9% and 39% for predicting no change", "least_change_taken_as_resolved": "26%"}, "mean bond length": {"bar": "missed, with an error in a change of 2.7% among films, against a bar of 2% and 22% for predicting no change", "least_change_taken_as_resolved": "4%"}, "mean coordination number": {"bar": "missed, with an error in a change of 13% (15% among films), against a bar of 10% and 69% for predicting no change", "least_change_taken_as_resolved": "17%"}}}, "atoms_in_the_cell": {"B": 7, "O": 66, "P": 7, "Si": 19}, "density_g_per_cm3": 2.169, "youngs_modulus_gpa": 45.408, "mean_coordination": 3.818, "mean_bond_length_angstrom": 1.561, "formation_energy_ev_per_atom": -2.712, "static_dielectric_constant": 3.838, "refractive_index": 1.465, "tauc_gap_ev": 7.797, "bulk_modulus_gpa": 27.588, "shear_modulus_gpa": 18.523, "electronic_dielectric_constant": 2.124, "hse06_gap_between_levels_at_gamma_ev": 5.742, "failures": [], "structure_from_the_learned_potential": {"cubic_cell_side_angstrom": 11.293, "positions_angstrom": {"B": [[10.091, 5.617, 3.106], [2.877, 0.329, 9.529], [9.638, 10.659, 5.824], [0.597, 6.524, 4.61], [10.758, 2.666, 8.574], [6.163, 3.192, 8.621], [9.388, 1.238, 2.452]], "O": [[4.451, 9.821, 11.027], [2.208, 10.53, 10.061], [3.861, 0.097, 8.618], [8.246, 0.615, 10.611], [8.017, 3.001, 5.092], [10.412, 6.647, 8.603], [4.362, 6.93, 1.348], [0.498, 10.235, 0.897], [10.168, 0.6, 5.716], [10.551, 0.577, 2.467], [1.499, 9.017, 7.285], [0.693, 5.396, 10.179], [9.221, 9.997, 0.647], [2.621, 1.583, 9.924], [6.224, 1.431, 4.063], [3.66, 11.132, 4.759], [1.392, 1.286, 5.209], [1.211, 5.372, 7.586], [8.564, 8.392, 9.083], [0.301, 7.595, 5.385], [5.661, 5.092, 11.24], [10.4, 4.048, 8.408], [5.626, 4.006, 7.683], [2.076, 5.919, 0.911], [2.5, 8.193, 0.128], [5.587, 0.045, 6.702], [1.051, 1.529, 0.81], [1.862, 0.156, 2.864], [3.364, 4.469, 6.304], [5.962, 1.83, 8.64], [7.223, 8.912, 6.855], [2.356, 7.755, 2.639], [9.531, 1.877, 8.626], [4.056, 9.271, 6.491], [9.284, 2.487, 2.995], [6.088, 7.804, 10.911], [9.396, 4.782, 3.995], [10.743, 8.378, 10.569], [8.904, 6.488, 10.814], [7.981, 8.062, 4.555], [3.432, 8.45, 8.95], [8.37, 10.485, 5.297], [0.167, 2.51, 9.844], [6.418, 9.793, 9.269], [7.132, 6.497, 1.508], [10.596, 2.982, 5.099], [1.537, 5.633, 4.989], [6.044, 9.699, 4.795], [8.497, 10.849, 8.178], [7.963, 4.223, 0.447], [5.972, 2.564, 0.333], [3.229, 5.614, 9.93], [11.158, 6.308, 3.48], [0.299, 2.164, 7.449], [6.796, 10.306, 0.597], [8.246, 0.711, 1.813], [4.04, 2.094, 6.869], [3.085, 6.97, 6.765], [9.684, 5.693, 1.828], [6.936, 3.775, 9.595], [10.344, 9.618, 6.365], [2.115, 3.703, 11.266], [6.735, 3.778, 2.978], [5.505, 3.614, 5.131], [1.226, 9.994, 4.889], [10.524, 10.957, 9.9]], "P": [[6.452, 2.88, 4.102], [2.816, 7.257, 1.357], [9.293, 3.295, 4.339], [6.576, 3.789, 11.131], [2.125, 5.179, 10.775], [7.448, 9.19, 5.296], [8.118, 11.07, 0.594]], "Si": [[3.024, 8.438, 7.383], [2.29, 5.622, 6.431], [9.261, 0.481, 9.262], [0.717, 0.299, 1.765], [4.63, 3.547, 6.479], [5.774, 6.562, 0.624], [9.658, 7.44, 9.771], [5.956, 9.392, 10.752], [3.123, 9.213, 10.323], [2.077, 0.003, 4.465], [0.028, 5.308, 8.651], [8.42, 5.735, 0.865], [1.433, 2.309, 10.743], [4.814, 10.401, 5.634], [7.676, 9.466, 8.302], [0.525, 9.051, 5.988], [4.866, 1.028, 7.748], [10.675, 9.881, 11.097], [0.019, 1.725, 5.958]]}}, "structure_relaxed_by_dft": {"cubic_cell_side_angstrom": 11.295, "positions_angstrom": {"B": [[10.101, 5.631, 3.105], [2.861, 0.322, 9.54], [9.631, 10.657, 5.834], [0.595, 6.541, 4.627], [10.751, 2.671, 8.568], [6.172, 3.188, 8.642], [9.386, 1.22, 2.453]], "O": [[4.439, 9.828, 11.026], [2.187, 10.512, 10.049], [3.861, 0.102, 8.638], [8.234, 0.611, 10.585], [8.034, 3.012, 5.101], [10.424, 6.659, 8.583], [4.345, 6.91, 1.332], [0.494, 10.237, 0.883], [10.156, 0.599, 5.717], [10.543, 0.549, 2.487], [1.5, 9.025, 7.317], [0.698, 5.408, 10.167], [9.218, 10.005, 0.598], [2.599, 1.57, 9.955], [6.287, 1.435, 4.034], [3.661, 11.143, 4.763], [1.384, 1.286, 5.198], [1.237, 5.371, 7.584], [8.568, 8.405, 9.081], [0.315, 7.601, 5.424], [5.678, 5.081, 11.267], [10.411, 4.058, 8.384], [5.638, 4.002, 7.697], [2.064, 5.919, 0.906], [2.5, 8.183, 0.128], [5.591, 0.058, 6.711], [1.0, 1.531, 0.818], [1.857, 0.135, 2.861], [3.394, 4.485, 6.293], [5.969, 1.826, 8.664], [7.223, 8.906, 6.843], [2.356, 7.746, 2.638], [9.515, 1.89, 8.614], [4.058, 9.298, 6.516], [9.282, 2.464, 3.012], [6.074, 7.805, 10.914], [9.431, 4.76, 3.977], [10.761, 8.383, 10.544], [8.914, 6.496, 10.803], [7.954, 8.065, 4.532], [3.44, 8.432, 8.961], [8.366, 10.473, 5.295], [0.146, 2.518, 9.846], [6.408, 9.787, 9.258], [7.139, 6.511, 1.508], [10.594, 2.973, 5.105], [1.54, 5.64, 4.986], [6.039, 9.707, 4.803], [8.489, 10.851, 8.154], [7.983, 4.235, 0.454], [6.013, 2.56, 0.359], [3.237, 5.581, 9.953], [11.139, 6.349, 3.505], [0.297, 2.146, 7.453], [6.796, 10.308, 0.578], [8.255, 0.708, 1.779], [4.033, 2.105, 6.906], [3.089, 6.989, 6.746], [9.689, 5.714, 1.828], [6.938, 3.779, 9.62], [10.343, 9.624, 6.384], [2.078, 3.702, 11.278], [6.762, 3.818, 3.013], [5.527, 3.564, 5.145], [1.232, 9.998, 4.915], [10.52, 10.966, 9.875]], "P": [[6.492, 2.883, 4.109], [2.807, 7.25, 1.354], [9.304, 3.289, 4.334], [6.6, 3.787, 11.152], [2.113, 5.168, 10.782], [7.44, 9.188, 5.29], [8.115, 11.074, 0.565]], "Si": [[3.03, 8.446, 7.394], [2.308, 5.629, 6.422], [9.25, 0.486, 9.237], [0.703, 0.288, 1.772], [4.646, 3.546, 6.486], [5.773, 6.563, 0.629], [9.667, 7.448, 9.754], [5.943, 9.395, 10.744], [3.113, 9.207, 10.326], [2.075, 0.002, 4.462], [0.038, 5.319, 8.633], [8.431, 5.755, 0.859], [1.402, 2.303, 10.755], [4.814, 10.414, 5.641], [7.669, 9.465, 8.291], [0.527, 9.062, 6.017], [4.869, 1.029, 7.771], [10.684, 9.887, 11.071], [0.014, 1.717, 5.958]]}}, "run_times": ["melt and quench on the learned potential PET-MAD-S 1.6 (with VASP's single points, to correct its pressure), 6 runs (96 to 102 atoms): 4,456 to 8,124 s each on 4 vCPUs (AMD EPYC, Intel Xeon).", "r²SCAN+rVV10 relaxation in VASP, 6 runs (96 to 102 atoms): 275 to 678 s each on 16 vCPUs (AMD EPYC, Intel Xeon).", "r²SCAN response to a field in VASP, 4 runs (96 to 102 atoms): 1,501 to 2,157 s each on 16 vCPUs (AMD EPYC).", "r²SCAN response to a field in VASP (again, by damped steps, as the Born charges had missed their sum rule), 2 runs (99 atoms): 1,676 to 3,863 s each on 16 vCPUs (AMD EPYC).", "r²SCAN+rVV10 force constants in VASP, 4 runs (96 to 102 atoms): 467 to 969 s each on 16 vCPUs (AMD EPYC).", "r²SCAN+rVV10 elastic constants in VASP, 6 runs (96 to 102 atoms): 670 to 2,261 s each on 16 vCPUs (AMD EPYC, Intel Xeon).", "HSE06 levels in VASP, 4 runs (96 to 102 atoms): 111 to 194 s each on 16 vCPUs (AMD EPYC, Intel Xeon).", "r²SCAN optical spectrum in VASP, 4 runs (96 to 102 atoms): 578 to 801 s each on 16 vCPUs (AMD EPYC, Intel Xeon)."]}